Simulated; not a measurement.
{"series": "A molecule breaks one of a surface atom's bonds (the etchant: H₂O; the proton's relay: a group of the surface; the surface: β-Si₃N₄(0001) with 6.0 OH and 6.0 NH per nm²; the site: 1; the atom's end groups at first: (OH); the kind of bond: one to the solid; the earlier steps' gas: H₂O)", "what_changes": "the number of earlier steps on that atom, and where an atom has unlike bonds the one that breaks", "about": "These values are gathered from the members' own records, and the series may have further members that aren't given here. A pair of members is compared in the methods that have both. The methods disagree on it if two put it in opposite orders, each by more than any stated margin, and it's otherwise too close to tell if one is within that margin. Signs are counted likewise. A percentage is null where the mean size is within the margin. Agreement between methods doesn't show that they're right.", "quantities": [{"quantity": "the barrier from the lowest earlier minimum on the surface to the saddle, in eV", "methods_and_checks": ["Plane-wave PAW DFT on slabs in VASP 6.6.1, with no zero-point terms. A learned potential proposed the structures, r²SCAN+rVV10 converged them, and any other method is a single point on those. Where 17 saddles from the same search were set against experiments, mostly for small molecules on silicon and metals, r²SCAN+rVV10's energy from the gas was off by 0.38 eV on average (70% of their mean size), and too low in 16. Against seven measured activation energies of eliminations from silanes, halodisilanes and germanes in the gas, r²SCAN+rVV10 with zero-point terms was off by 0.18 eV on average (8%), and missed our mark on the changes between like reactions (0.28 eV off, or about 100% of their mean size). On those molecules ωB97M-V (7%) and CCSD(T) (5%) met our marks. The highest step of one atom's removal didn't predict the measured activation energies of eight whole etches of Si and SiO₂, and missed our mark. Three of those, all by halogens or their atoms, had a stage for which no path to a stable product was found, and the other five were off by 0.8 eV on average (about 80%). These checks, and any counts of repeated searches, are from calculations in our DFT code, another code. The quickest 26 of 28 steps that were searched afresh in both codes had the same sort of outcome, though in one a search found only a part of the path. Their r²SCAN+rVV10 barriers and other energies differed by a mean 0.018 eV (under 2%), and by at most 0.05 eV but for two reaction energies (0.13 and 0.28 eV), whose searches probably found different products. The other 2 weren't compared. RPBE has no dispersion term, so can put a state that dispersion binds, as it does a large adsorbed molecule, far too high. The methods' agreement is therefore also counted without it. A value “on a cluster” is a hybrid's on the slab, corrected to the named method on a cluster that is cut from it, and so isn't independent of that hybrid's."], "agreement": {"margin": 0.03, "all methods but CCSD(T) on a cluster and RPBE and ωB97M-V on a cluster": {"on_each_pair's_order": {"agree": 3, "disagree": 0}}, "all methods": {"on_each_pair's_order": {"agree": 1, "disagree": 2}}, "HSE06-D3(BJ) against r²SCAN+rVV10": {"on_each_pair's_order": {"agree": 3, "disagree": 0}, "mean_difference": 0.0767, "mean_absolute_difference_as_percent_of_the_mean_size": 4.0}, "rev-vdW-DF2 against r²SCAN+rVV10": {"on_each_pair's_order": {"agree": 3, "disagree": 0}, "mean_difference": -0.0967, "mean_absolute_difference_as_percent_of_the_mean_size": 5.1}, "RPBE against r²SCAN+rVV10": {"on_each_pair's_order": {"agree": 1, "disagree": 2}, "mean_difference": 0.157, "mean_absolute_difference_as_percent_of_the_mean_size": 9.0}, "CCSD(T) on a cluster against r²SCAN+rVV10": {"on_each_pair's_order": {"agree": 1, "disagree": 0}, "mean_difference": 0.15, "mean_absolute_difference_as_percent_of_the_mean_size": 7.9}, "ωB97M-V on a cluster against r²SCAN+rVV10": {"on_each_pair's_order": {"agree": 1, "disagree": 0}, "mean_difference": 0.095, "mean_absolute_difference_as_percent_of_the_mean_size": 5.0}}}, {"quantity": "the largest rise on the whole way from the reactants to the products, any desorption included, in eV", "methods_and_checks": ["Plane-wave PAW DFT on slabs in VASP 6.6.1, with no zero-point terms. A learned potential proposed the structures, r²SCAN+rVV10 converged them, and any other method is a single point on those. Where 17 saddles from the same search were set against experiments, mostly for small molecules on silicon and metals, r²SCAN+rVV10's energy from the gas was off by 0.38 eV on average (70% of their mean size), and too low in 16. Against seven measured activation energies of eliminations from silanes, halodisilanes and germanes in the gas, r²SCAN+rVV10 with zero-point terms was off by 0.18 eV on average (8%), and missed our mark on the changes between like reactions (0.28 eV off, or about 100% of their mean size). On those molecules ωB97M-V (7%) and CCSD(T) (5%) met our marks. The highest step of one atom's removal didn't predict the measured activation energies of eight whole etches of Si and SiO₂, and missed our mark. Three of those, all by halogens or their atoms, had a stage for which no path to a stable product was found, and the other five were off by 0.8 eV on average (about 80%). These checks, and any counts of repeated searches, are from calculations in our DFT code, another code. The quickest 26 of 28 steps that were searched afresh in both codes had the same sort of outcome, though in one a search found only a part of the path. Their r²SCAN+rVV10 barriers and other energies differed by a mean 0.018 eV (under 2%), and by at most 0.05 eV but for two reaction energies (0.13 and 0.28 eV), whose searches probably found different products. The other 2 weren't compared. RPBE has no dispersion term, so can put a state that dispersion binds, as it does a large adsorbed molecule, far too high. The methods' agreement is therefore also counted without it. A value “on a cluster” is a hybrid's on the slab, corrected to the named method on a cluster that is cut from it, and so isn't independent of that hybrid's."], "agreement": {"margin": 0.03, "all methods but CCSD(T) on a cluster and RPBE and ωB97M-V on a cluster": {"on_each_pair's_order": {"agree": 3, "disagree": 0}}, "all methods": {"on_each_pair's_order": {"agree": 1, "disagree": 2}}, "HSE06-D3(BJ) against r²SCAN+rVV10": {"on_each_pair's_order": {"agree": 3, "disagree": 0}, "mean_difference": 0.0767, "mean_absolute_difference_as_percent_of_the_mean_size": 4.0}, "rev-vdW-DF2 against r²SCAN+rVV10": {"on_each_pair's_order": {"agree": 3, "disagree": 0}, "mean_difference": -0.0967, "mean_absolute_difference_as_percent_of_the_mean_size": 5.1}, "RPBE against r²SCAN+rVV10": {"on_each_pair's_order": {"agree": 1, "disagree": 2}, "mean_difference": 0.157, "mean_absolute_difference_as_percent_of_the_mean_size": 9.0}, "CCSD(T) on a cluster against r²SCAN+rVV10": {"on_each_pair's_order": {"agree": 1, "disagree": 0}, "mean_difference": 0.15, "mean_absolute_difference_as_percent_of_the_mean_size": 7.9}, "ωB97M-V on a cluster against r²SCAN+rVV10": {"on_each_pair's_order": {"agree": 1, "disagree": 0}, "mean_difference": 0.095, "mean_absolute_difference_as_percent_of_the_mean_size": 5.0}}}, {"quantity": "the saddle's energy from the gas, in eV"}, {"quantity": "the adsorption energy, in eV", "methods_and_checks": ["Plane-wave PAW DFT on slabs in VASP 6.6.1, with no zero-point terms. A learned potential proposed the structures, r²SCAN+rVV10 converged them, and any other method is a single point on those. Where 17 saddles from the same search were set against experiments, mostly for small molecules on silicon and metals, r²SCAN+rVV10's energy from the gas was off by 0.38 eV on average (70% of their mean size), and too low in 16. Against seven measured activation energies of eliminations from silanes, halodisilanes and germanes in the gas, r²SCAN+rVV10 with zero-point terms was off by 0.18 eV on average (8%), and missed our mark on the changes between like reactions (0.28 eV off, or about 100% of their mean size). On those molecules ωB97M-V (7%) and CCSD(T) (5%) met our marks. The highest step of one atom's removal didn't predict the measured activation energies of eight whole etches of Si and SiO₂, and missed our mark. Three of those, all by halogens or their atoms, had a stage for which no path to a stable product was found, and the other five were off by 0.8 eV on average (about 80%). These checks, and any counts of repeated searches, are from calculations in our DFT code, another code. The quickest 26 of 28 steps that were searched afresh in both codes had the same sort of outcome, though in one a search found only a part of the path. Their r²SCAN+rVV10 barriers and other energies differed by a mean 0.018 eV (under 2%), and by at most 0.05 eV but for two reaction energies (0.13 and 0.28 eV), whose searches probably found different products. The other 2 weren't compared. RPBE has no dispersion term, so can put a state that dispersion binds, as it does a large adsorbed molecule, far too high. The methods' agreement is therefore also counted without it. A value “on a cluster” is a hybrid's on the slab, corrected to the named method on a cluster that is cut from it, and so isn't independent of that hybrid's."], "agreement": {"margin": 0.03, "all methods but CCSD(T) on a cluster and RPBE and ωB97M-V on a cluster": {"on_each_pair's_order": {"agree": 4, "disagree": 0, "too_close_to_tell": 2}}, "all methods": {"on_each_pair's_order": {"agree": 2, "disagree": 1, "too_close_to_tell": 3}}, "HSE06-D3(BJ) against r²SCAN+rVV10": {"on_each_pair's_order": {"agree": 4, "disagree": 0, "too_close_to_tell": 2}, "mean_difference": 0.0575, "mean_absolute_difference_as_percent_of_the_mean_size": 8.0}, "rev-vdW-DF2 against r²SCAN+rVV10": {"on_each_pair's_order": {"agree": 5, "disagree": 0, "too_close_to_tell": 1}, "mean_difference": 0.0625, "mean_absolute_difference_as_percent_of_the_mean_size": 8.7}, "RPBE against r²SCAN+rVV10": {"on_each_pair's_order": {"agree": 2, "disagree": 1, "too_close_to_tell": 3}, "mean_difference": 0.422, "mean_absolute_difference_as_percent_of_the_mean_size": 58.5}, "CCSD(T) on a cluster against r²SCAN+rVV10": {"on_each_pair's_order": {"agree": 0, "disagree": 0, "too_close_to_tell": 1}, "mean_difference": 0.085, "mean_absolute_difference_as_percent_of_the_mean_size": 13.3}, "ωB97M-V on a cluster against r²SCAN+rVV10": {"on_each_pair's_order": {"agree": 0, "disagree": 0, "too_close_to_tell": 1}, "mean_difference": 0.07, "mean_absolute_difference_as_percent_of_the_mean_size": 10.9}}}, {"quantity": "the reaction energy, in eV", "methods_and_checks": ["Plane-wave PAW DFT on slabs in VASP 6.6.1, with no zero-point terms. A learned potential proposed the structures, r²SCAN+rVV10 converged them, and any other method is a single point on those. Where 17 saddles from the same search were set against experiments, mostly for small molecules on silicon and metals, r²SCAN+rVV10's energy from the gas was off by 0.38 eV on average (70% of their mean size), and too low in 16. Against seven measured activation energies of eliminations from silanes, halodisilanes and germanes in the gas, r²SCAN+rVV10 with zero-point terms was off by 0.18 eV on average (8%), and missed our mark on the changes between like reactions (0.28 eV off, or about 100% of their mean size). On those molecules ωB97M-V (7%) and CCSD(T) (5%) met our marks. The highest step of one atom's removal didn't predict the measured activation energies of eight whole etches of Si and SiO₂, and missed our mark. Three of those, all by halogens or their atoms, had a stage for which no path to a stable product was found, and the other five were off by 0.8 eV on average (about 80%). These checks, and any counts of repeated searches, are from calculations in our DFT code, another code. The quickest 26 of 28 steps that were searched afresh in both codes had the same sort of outcome, though in one a search found only a part of the path. Their r²SCAN+rVV10 barriers and other energies differed by a mean 0.018 eV (under 2%), and by at most 0.05 eV but for two reaction energies (0.13 and 0.28 eV), whose searches probably found different products. The other 2 weren't compared. RPBE has no dispersion term, so can put a state that dispersion binds, as it does a large adsorbed molecule, far too high. The methods' agreement is therefore also counted without it. A value “on a cluster” is a hybrid's on the slab, corrected to the named method on a cluster that is cut from it, and so isn't independent of that hybrid's."], "agreement": {"margin": 0.03, "all methods but RPBE and CCSD(T) on a cluster and ωB97M-V on a cluster": {"on_each_pair's_order": {"agree": 5, "disagree": 0, "too_close_to_tell": 1}}, "all methods": {"on_each_pair's_order": {"agree": 5, "disagree": 0, "too_close_to_tell": 1}}, "HSE06-D3(BJ) against r²SCAN+rVV10": {"on_each_pair's_order": {"agree": 5, "disagree": 0, "too_close_to_tell": 1}, "mean_difference": 0.135, "mean_absolute_difference_as_percent_of_the_mean_size": 18.6}, "rev-vdW-DF2 against r²SCAN+rVV10": {"on_each_pair's_order": {"agree": 5, "disagree": 0, "too_close_to_tell": 1}, "mean_difference": 0.09, "mean_absolute_difference_as_percent_of_the_mean_size": 12.4}, "RPBE against r²SCAN+rVV10": {"on_each_pair's_order": {"agree": 5, "disagree": 0, "too_close_to_tell": 1}, "mean_difference": 0.15, "mean_absolute_difference_as_percent_of_the_mean_size": 68.7}}}]}